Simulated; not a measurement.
{"formula": "SbAsS3", "space_group": "Pnma", "property": "lattice thermal conductivity", "of": {"temperature_K": 300}, "method": {"name": "harmonic phonons by finite displacements in r²SCAN+rVV10", "program": "Our DFT code for the forces and phonopy 4.13 for the interpolation, with our own scripts for the force constants and sums", "known_error": "In our tests of r²SCAN, 11 of 136 crystals with a measured structure had an imaginary mode, and in 7 crystals whose lowest mode was at 20i to 73i cm⁻¹, VASP's lay within 9 cm⁻¹ of it."}, "notes": ["Wavevectors q are in the reciprocal axes of the conventional cell.", "The values leave out spin–orbit coupling.", "The remaining notes are on the crystal's structure and ground state.", "The gap in r²SCAN+rVV10 is typically 20 to 30% too narrow, by our tests."], "values": {"conductivity_W_per_m_K": null}, "structure": {"cell": {"a": 11.289, "b": 3.71, "c": 11.301}, "sites": [["Sb", "4c", 0.175, 0.25, 0.025], ["As", "4c", 0.0451, 0.25, 0.6256], ["S", "4c", 0.1185, 0.25, 0.4399], ["S", "4c", 0.3207, 0.25, 0.196], ["S", "4c", 0.4353, 0.25, 0.6268]], "relaxed_in": "r²SCAN+rVV10", "starting_structure": "a calculated one from the Alexandria database"}, "ground_state": {"method": "r²SCAN+rVV10", "program": "our DFT code", "energy_above_hull_meV_per_atom": 36, "magnetic_order": "none"}, "notes_on_the_results": {"notes": ["No conductivity was calculated, since the Boltzmann equation needs every phonon to be real.", "There are imaginary modes at 8 of the 8 wavevectors that were calculated. The lowest calculated mode is 58i cm⁻¹ at q = (0, 1/2, 1/2). It has 71% of its kinetic energy on As, 18% on S and 11% on Sb. As moves furthest. So the crystal would distort at 0 K, unless zero-point motion prevents it. Heat can make such a structure stable, which harmonic phonons can't show."]}, "run_times": {"this_property": ["Our DFT code, r²SCAN+rVV10 single point (20 atoms, 48 k-points): 24 s on 4 vCPUs (AMD EPYC).", "Our DFT code, r²SCAN+rVV10 single point, 82 runs: from 12 s (20 atoms, 48 k-points) to 41 s (40 atoms, 24 k-points) on 16 vCPUs (AMD EPYC), summing to 37 min.", "Our DFT code, r²SCAN DFPT permittivity and Born charges with their ground state (20 atoms, 32 k-points, further k-points of its own for the field's response): 3.2 min on 4 vCPUs (Intel Xeon 6975P-C).", "phonopy, phonon spectrum and thermal properties from given force constants (20 atoms): 4 s on 4 vCPUs (AMD EPYC).", "phonopy, phonon density of states from given force constants (20 atoms): 2 s on 4 vCPUs (AMD EPYC).", "Together these used 10 vCPU-hours."]}}